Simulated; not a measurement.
{"formula": "Ag2NiCoF7", "space_group": "Imma", "property": "orbital make-up of the electronic states", "method": {"name": "r²SCAN+U (U = 2.4 eV on Ni and 2.3 eV on Co), with Löwdin's projections of the states", "program": "our DFT code", "known_error": "In our tests on eleven compounds of Cr to Ni, VASP's U, which acts on other orbitals than our DFT code's, gave the d states 1 to 9 points more of the valence edge, in one made the lowest empty state another band's, and moved the d states' centre up by up to 0.4 eV and the anion's p down by up to 0.6 in the five where those were compared, while another choice of orbitals often changes a share by 10 to 60% of itself."}, "notes": ["Our DFT code projects the states on free atoms' orbitals, made orthogonal by Löwdin's method, and our own script averages over energy, so counts and shares are approximate.", "A shell's centre is the mean energy of the middle 80% of its filled states, over all its element's atoms, and its marks are the means around their 10% and 90% points. Its count includes its share of the bonds, so a formally empty shell has one too.", "What a shell has below the lowest energy that is counted, as in the 2s bands of N, O and F, is left out, so its count can be short.", "Energies are from the valence-band top, and states are counted down to −12 eV. A shell may have gaps between its marks, so its centre is a mean and needn't be a level. Weight in a distant band can pull a mark far out, and the centre too.", "The U lowers the filled states of the shell that it acts on and raises the empty ones, so these figures depend on its size.", "The shares of the highest filled and the lowest empty state are means over any states that are degenerate with them. Those within 0.3 eV can differ, since a flatter band nearby can outweigh that state.", "The rest of the states lies in shells that aren't named, such as most elements' outer s, or in no orbital, as between the atoms. Most metals' empty p shells aren't projected on, so their neighbours' counts and shares take in part of that weight.", "The remaining notes are on the crystal's structure and ground state.", "In our tests on five chlorides and bromides, the gap in r²SCAN with a U was up to 1.5 eV too narrow. We have tested no fluoride, whose gap may be several eV too narrow.", "r²SCAN+U can choose the wrong magnetic order, or give one to a crystal that really has none."], "caution": "The crystal's structure or ground state is in some doubt; see the notes after the results.", "values": {"filled_shells": {"Ag 4d": {"electrons_per_atom": 9.9, "centre_eV": -1.04, "lower_mark_eV": -2.5, "upper_mark_eV": -0.4}, "Ni 3d": {"electrons_per_atom": 8.1, "centre_eV": -2.49, "lower_mark_eV": -5.6, "upper_mark_eV": -1.2}, "Co 3d": {"electrons_per_atom": 6.7, "centre_eV": -5.69, "lower_mark_eV": -8.0, "upper_mark_eV": -2.1}, "F 2p": {"electrons_per_atom": 5.7, "centre_eV": -4.25, "lower_mark_eV": -6.2, "upper_mark_eV": -2.1}}, "shares_within_0.3_eV_of_the_valence_band_top_percent": {"Ag 4d": 74, "F 2p": 19, "Co 3d": 4, "Ni 3d": 1, "the rest": 1}, "shares_within_0.3_eV_of_the_conduction_band_bottom_percent": {"Co 3d": 77, "F 2p": 15, "Ag 4d": 6, "Ni 3d": 1, "the rest": 1}, "shares_of_the_highest_filled_state_percent": {"Ag 4d": 77, "F 2p": 21, "Ni 3d": 1, "the rest": 1}, "shares_of_the_lowest_empty_state_percent": {"Co 3d": 84, "F 2p": 13, "Ag 4d": 1, "Ni 3d": 1, "the rest": 1}, "other_spins_edge_below_the_valence_band_top_eV": 0.12, "other_spins_edge_above_the_conduction_band_bottom_eV": 1.84, "top_and_bottom_have_opposite_spins": false}, "structure": {"cell": {"a": 7.311, "b": 10.306, "c": 7.546}, "sites": [["Ag", "4a", 0, 0, 0], ["Ag", "4c", 0.25, 0.25, 0.25], ["Ni", "4d", 0.25, 0.25, 0.75], ["Co", "4b", 0, 0, 0.5], ["F", "4e", 0, 0.25, 0.8502], ["F", "8h", 0, 0.0925, 0.2773], ["F", "16j", 0.194, 0.1158, 0.5674]], "relaxed_in": "r²SCAN+U (U = 2.4 eV on Ni and 2.3 eV on Co)", "starting_structure": "a guess, made by putting other elements into another crystal's structure, and relaxing or resizing it with learned potentials"}, "ground_state": {"method": "r²SCAN+U", "program": "our DFT code", "energy_above_hull_meV_per_atom": 0, "magnetic_order": "ferrimagnetic"}, "notes_on_the_results": {"notes": ["The remaining notes are on the crystal's structure and ground state.", "The electrons with a U may settle in several states, and this is the lowest that a search found in this cell."]}, "run_times": {"this_property": ["Our DFT code, r²SCAN+U single point with density of states (22 atoms, 150 k-points, 891-point k-mesh for the density of states, spin-polarised): 2.8 min on 16 vCPUs (Intel Xeon)."]}}